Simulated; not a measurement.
{"formula": "SrY2Sn9", "space_group": "P4/mmm", "property": "plasma frequency and Fermi velocity", "method": {"name": "r²SCAN", "program": "The DFT code and BoltzTraP2 26.3.1", "known_error": "In our tests on 28 metals, its plasma frequencies missed the measured ones by 13% in the median and were mostly too high, most of all in the magnets Fe and FeSn, at 1.7 and 2.6 times the measured."}, "notes": ["BoltzTraP2 interpolated the bands from 15912 irreducible k-points. The sums over the Fermi surface are at 300 K, without spin–orbit coupling. The plasma frequency is Drude's, unscreened. All electrons are taken to have one mean free path λ, which isn't calculated. Correlations that make electrons heavier are left out.", "The remaining notes are on the crystal's structure and ground state.", "r²SCAN puts grey tin, the reference for Sn, about 0.1 eV per atom too far below white tin, the metal (against the real difference in Mehl et al., arXiv:2010.07168). So a metal's formation energy can be about 0.1 eV too high for each Sn atom, as our fit to measured intermetallics also finds, with a wide scatter. That changes its energy above the hull only where elemental Sn is a competing phase."], "structure": {"cell": {"a": 4.77, "c": 14.078}, "sites": [["Sr", "1a", 0, 0, 0], ["Y", "2g", 0, 0, 0.3377], ["Sn", "1c", 0.5, 0.5, 0], ["Sn", "2e", 0, 0.5, 0.5], ["Sn", "2h", 0.5, 0.5, 0.3362], ["Sn", "4i", 0, 0.5, 0.1737]], "relaxed_in": "r²SCAN", "starting_structure": "a guess, made by putting other elements into a known structure and scaling its cell"}, "values": {"plasma_frequency_eV": 6.28, "rms_fermi_velocity_1e5_m_per_s": 9.12, "resistivity_times_mean_free_path_1e-16_ohm_m2": 12.1, "lowest_plasma_frequency_eV": 6.27, "highest_plasma_frequency_eV": 6.29, "resistivity_times_mean_free_path_along_best_axis_1e-16_ohm_m2": 11.9, "resistivity_times_mean_free_path_along_worst_axis_1e-16_ohm_m2": 12.2}, "ground_state": {"method": "r²SCAN", "program": "dft", "energy_above_hull_meV_per_atom": 76, "magnetic_order": "none"}, "notes_on_the_results": {"notes": ["The plasma frequency is 6.27 eV in the ab plane and 6.29 along c, with a root mean square of 6.28. On their own k-mesh, these sums have 0.48 states per eV and atom at the Fermi level.", "The resistivity times λ is 12.2 × 10⁻¹⁶ Ω m² in the ab plane and 11.9 along c, with a harmonic mean of 12.1."]}, "run_times": {"this_property": ["r²SCAN single point with band energies (12 atoms, 128 k-points, bands at 40 k-points): 28 s on 4 vCPUs (AMD EPYC).", "r²SCAN single point with band energies, 25 runs (12 atoms, 128 k-points): from 14 s (bands at 84 k-points) to 2.3 min (bands at 1,989 k-points) on 16 vCPUs (AMD EPYC), summing to 25 min.", "BoltzTraP2, band interpolation and Boltzmann transport, 6 runs (12 atoms, 8 bands): from 5 s (40 irreducible k-points) to 81 s (2,800 irreducible k-points) on 4 vCPUs (AMD EPYC), summing to 2.1 min.", "BoltzTraP2, band interpolation and Boltzmann transport, 2 runs (12 atoms, 8 bands): 4.4 min (7,714 irreducible k-points) and 24 min (15,912 irreducible k-points) on 32 vCPUs.", "Together these used 22 vCPU-hours."]}}